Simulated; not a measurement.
{"formula": "SrMn3O6", "space_group": "Cc", "property": "magnetic ground state among collinear orders", "method": {"name": "r²SCAN+U (U = 1.7 eV on Mn)", "program": "dft", "known_error": "On oxides and halides with a U in our tests, it told rightly whether a magnet has a net moment or is an antiferromagnet in 158 of 184, missed measured ordered moments by 0.3 μB on average, and gave an order to 10 of 11 that really have none. Its competing phases and elements may have used any of our builds. Put on one zero, their energies agreed within 0.13 meV per atom in nine of ten, but about one magnetic run in fifty ended in another state."}, "notes": ["The moments are spins alone, and a site's is that within a sphere whose radius is about 0.4 of its atom's shortest bond.", "A label such as Mn1 counts that element's sites, in the structure's order.", "In our tests on oxides, the gap in r²SCAN with a U missed measured ones by 0.5 eV on average, and was about as often too wide as too narrow.", "With a U, an order of the d orbitals can distort a crystal far more than it really does."], "caution": "Some of these results are doubtful; see the notes after them.", "values": {"magnetic_order": "ferromagnetic", "kind_of_order_is_decided_in_this_method": false, "net_moment_μB_per_formula_unit": 11.0, "magnetisation_T": 1.05, "site_moments_μB": {"Mn1": 3.37, "Mn2": 2.66, "Mn3": 3.23, "O4": 0.06, "O3": -0.04}, "list_of_orders_from_another_structure_or_filling": [{"order": "parallel spins", "energy_meV_per_magnetic_atom": 0}, {"order": "spins opposed in none of the Mn–Mn pairs at 2.65 Å, none at 2.95 Å, none at 3.07 Å, none at 3.83 Å, none at 3.96 Å and 2/5 at 4.93 Å", "energy_meV_per_magnetic_atom": 0.8}, {"order": "spins opposed in all of the Mn–Mn pairs at 2.65 Å, half at 2.95 Å, all at 3.07 Å, none at 3.83 Å, half at 3.96 Å and 4/5 at 4.93 Å", "energy_meV_per_magnetic_atom": 37}, {"order": "spins opposed in none of the Mn–Mn pairs at 2.65 Å, none at 2.95 Å, all at 3.07 Å, all at 3.83 Å, none at 3.96 Å and 2/5 at 4.93 Å", "energy_meV_per_magnetic_atom": 49}, {"order": "spins opposed in none of the Mn–Mn pairs at 2.65 Å, all at 2.95 Å, all at 3.07 Å, all at 3.83 Å, all at 3.96 Å and none at 4.93 Å", "energy_meV_per_magnetic_atom": 116}]}, "structure": {"cell": {"a": 7.335, "b": 13.495, "c": 4.934, "beta": 92.43}, "sites": [["Sr", "4a", 0, 0.2165, 0], ["Mn", "4a", 0.0076, 0.4098, 0.5474], ["Mn", "4a", 0.1869, 0.0574, 0.4195], ["Mn", "4a", 0.3255, 0.437, 0.9597], ["O", "4a", 0.0196, 0.1535, 0.5234], ["O", "4a", 0.0278, 0.0345, 0.1028], ["O", "4a", 0.189, 0.343, 0.7619], ["O", "4a", 0.1885, 0.4543, 0.3089], ["O", "4a", 0.3194, 0.1531, 0.2428], ["O", "4a", 0.3318, 0.0445, 0.7536]], "relaxed_in": "r²SCAN+U (U = 1.7 eV on Mn)", "starting_structure": "a calculated one from the Alexandria database"}, "ground_state": {"method": "r²SCAN+U", "program": "dft", "energy_above_hull_meV_per_atom": 77}, "notes_on_the_results": {"notes": ["Opposed spins lay about as low or lower in the rougher runs, and that order may not have been relaxed in the structure by which parallel spins then gained, so the kind of order isn't decided.", "By their coarse meshes of k-points, the list's energies can be several meV off.", "The runs in the list of orders had another structure, spin state or filling of the orbitals than the ground state, so their energies don't measure the coupling of its spins.", "The crystal's relaxation began in space group Cmc2_1 with 20 atoms in the primitive cell, and didn't keep that symmetry.", "The pairs that O bridges at over 140° are Mn–O–Mn at 3.78 to 4.17 Å (140 to 155°).", "This is the lowest state found from 32 collinear starts. The list's distances and energies, per Mn, are from rougher runs with fewer k-points, on one structure from earlier in the search, far from the final one. With the two compared states relaxed and with the full k-points, the best other state (spins opposed in all of the pairs at 2.65 Å, all at 2.95 Å, half at 3.07 Å, half at 3.83 Å, none at 3.96 Å and 1/5 at 4.93 Å) lies 4.4 meV per Mn higher. The gap depends on the magnetic order: on the k-points of the final runs in r²SCAN+U, an order with opposed spins at +4.4 meV per Mn has a gap about 0.4 eV wider than the given order's. The list leaves out further states, from +49 up. In the list, the states at 0, +0.8, +49 and +116 are metals.", "Parallel spins gain 47 meV per Mn by a distortion that changes the crystal's symmetry, to which an opposed order led.", "Another order, which lay 0.8 meV per Mn above parallel spins in the rougher runs, has no final run on this state's structure. So their lead may be smaller.", "The electrons with a U may settle in several states, and this is the lowest that a search found in this cell. The orbitals with a U have less symmetry than the starting structure, and the atoms were free to follow."]}}